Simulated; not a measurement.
{"formula": "Cu6AgGa", "space_group": "P-6m2", "property": "optical response and colour of a metal", "method": {"name": "r²SCAN", "program": "dft", "known_error": "In our tests on 21 metals, its reflectance near 633 nm missed the measured one by 4 percentage points in the median, but by 19 to 28 in copper, TiN and AuAl₂, and in an earlier test by 38 in VN."}, "notes": ["The spectrum is that of independent particles, without local fields or spin–orbit coupling. The free electrons' damping isn't calculated, but taken as 0.1 eV. The transitions between bands are smeared by 0.1 eV, and their lifetimes, which would smooth peaks and dips, are left out.", "A reflectance is a flat surface's at normal incidence, and the colour is that of its mirror reflection in daylight. They and ε are means over polarisations. The film is free-standing and has that mean ε, and the sunlight is AM1.5G. The sphere is far smaller than the wavelength, and a value for a range is a mean over photon energy.", "r²SCAN puts the filled d bands of Cu too high, so any transitions from them begin too low, in a true metal by some tenths of an eV.", "The lowest plasmon is taken as the first energy at which ε₁ rises through zero with an ε₂ under 2, or under 5 if that zero is sharp. The strongest peak of energy loss can lie far higher. Over 8 eV ε₁ often grazes zero, so the plasmon can be many eV wide, and another zero could have counted. Its energy hasn't been tested against measurement."], "values": {"unscreened_plasma_energy_of_free_electrons_eV": 7.23, "least_unscreened_plasma_energy_over_polarisations_eV": 6.79, "polarisation_of_plasmon_and_onset": "along c", "lowest_plasmon_eV": 10.93, "interband_onset_eV": null, "reflectance_percent": {"450 nm": 59, "550 nm": 72, "633 nm": 82, "650 nm": 83}, "permittivity_at_633_nm": {"ε1": -18, "ε2": 9.5}, "interband_ε2": {"0.5 eV": 58, "0.75 eV": 39, "1 eV": 30, "1.25 eV": 33, "1.5 eV": 24, "2 eV": 8.5, "3 eV": 7.8, "5 eV": 5.7}, "plasmonic_quality_−ε1/ε2_at_633_nm": 1.9, "colour_CIELAB": {"L*": 88, "a*": 4, "b*": 11, "C*": 12}, "sunlight_absorbed_by_an_opaque_piece_percent": 22, "daylight_through_a_10_nm_film_percent": 35, "width_of_hyperbolic_range_eV": 0.0, "absorption_of_a_small_sphere_in_water_um2_per_um3": {"400 to 700 nm": 22, "700 to 1350 nm": 2.1}, "mean_interband_ε2_from_800_to_2500_nm": 35}, "structure": {"cell": {"a": 5.228, "c": 4.244}, "sites": [["Cu", "3j", 0.5016, 0.4984, 0], ["Cu", "3k", 0.827, 0.173, 0.5], ["Ag", "1a", 0, 0, 0], ["Ga", "1d", "1/3", "2/3", 0.5]], "relaxed_in": "r²SCAN", "starting_structure": "a calculated one from the Alexandria database"}, "ground_state": {"method": "r²SCAN", "program": "dft", "energy_above_hull_meV_per_atom": 51, "magnetic_order": "none"}, "notes_on_the_results": {"notes": ["The free electrons' plasma energy is 7.23 eV (6.8 across c and 8.0 along c). The plasmon is given for light polarised along c, where the crystal conducts best. With the transitions between bands, the lowest plasmon lies at 10.93 eV, where that polarisation's ε₁ rises through zero and ε₂, with the free electrons' part, is 1.9.", "For light polarised along c, the ε₂ of the transitions between bands is already over 1 at 0.3 eV, the lowest energy that is looked at, so no onset is given. A clear window, in which it stays under 1 just above the plasmon, is looked for only where the plasmon lies under 5 eV.", "At 633 nm, depending on the polarisation, it reflects 81% across c and 85% along c, a contrast of 4 points.", "The absorption of a small sphere of it in water has no strong, clear peak between 0.5 and 5 eV, but rises to 88 μm² per μm³ by 5 eV. The sphere's plasmon needs ε₁ near −3.5 and a small ε₂."]}, "run_times": {"this_property": ["r²SCAN single point with independent-particle optics (8 atoms, 810 k-points, 107 bands, k·p interpolation between the k-points): 2.2 min on 4 vCPUs (AMD EPYC)."]}}